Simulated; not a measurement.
{"formula": "Lu2ZrO5", "space_group": "Cmcm", "property": "refractive index and optical absorption", "method": {"name": "r²SCAN by independent particles, moved to HSE06's gap, without excitons, local fields, phonons or spin–orbit coupling", "program": "dft", "known_error": "In our tests on 54 crystals with direct gaps over 1.2 eV, it missed the refractive index measured below the gap by 3% on average, while Abbe numbers were about a quarter too high, and absorption near the edge was often only half the measured."}, "notes": ["r²SCAN puts lutetium's filled 4f level too high, so it may form the valence top here or mix into it, where a real crystal's doesn't.", "The remaining notes are on the crystal's structure and ground state.", "The gap in r²SCAN is typically 20 to 30% too narrow, by our tests."], "structure": {"cell": {"a": 4.059, "b": 10.937, "c": 10.772}, "sites": [["Lu", "8f", 0, 0.1397, 0.0641], ["Zr", "4c", 0, 0.8201, 0.25], ["O", "4c", 0, 0.2556, 0.25], ["O", "8f", 0, 0.0481, 0.6182], ["O", "8f", 0, 0.2948, 0.5828]], "relaxed_in": "r²SCAN", "starting_structure": "a calculated one, made by putting other elements into a structure from the Materials Project or the Crystallography Open Database and relaxing it with the learned potential PET-OMat"}, "values": {"refractive_index_at_long_wavelengths": 1.89, "electronic_permittivity": 3.56, "refractive_index_at_589_nm": 1.92, "refractive_index_at_589_nm_by_polarisation": {"along a": 1.89, "along b": 1.93, "along c": 1.93}, "birefringence_at_long_wavelengths": 0.04, "birefringence_at_589_nm": 0.042, "abbe_number": 47, "onset_of_direct_absorption_at_1_per_μm_eV": 6.21, "onset_above_band_gap_eV": 0.41, "onset_of_direct_absorption_at_10_per_μm_eV": 6.64, "direct_absorption_at_589_nm_per_μm": 0, "efficiency_of_an_ideal_solar_cell_0.5_μm_thick_by_direct_absorption_percent": 0.0}, "ground_state": {"method": "r²SCAN", "program": "dft", "energy_above_hull_meV_per_atom": 37, "magnetic_order": "none"}, "notes_on_the_results": {"notes": ["Every transition is moved up by 1.25 eV, which makes the least direct gap 5.97 eV, as in HSE06. The band gap in HSE06 is 5.80 eV, and without phonons nothing is absorbed between the two.", "The transition across r²SCAN's least direct gap, at Γ, is weak: its Kane energy 2|p|²/m is 0.96 eV, as a mean over polarisations (0.00 along a, 0.00 along b and 2.9 along c). That is summed over the 2 transitions within about 0.03 eV of the lowest. The first transition at that point whose mean Kane energy is 1 eV or more lies 0.26 eV higher.", "Some polarisation reaches 1 per μm at 6.02 eV, and at 6.42 eV all of them do, a spread of 0.40 eV. By axis, it is first reached at 6.42 eV along a, 6.24 eV along b and 6.02 eV along c.", "Up to 13 eV, the mean ε₂, smoothed, has peaks of 3.9 at 7.4 eV, 5.5 at 8.7 eV and 4.9 at 11.7 eV.", "The onsets share the error of HSE06's gap. In our tests on crystals other than halides to which it gave 4 to 6 eV, HSE06 missed 14 measured band gaps by 0.4 eV on average, nearly always too narrow, and 28 edges of absorption by as much, either way."]}, "run_times": {"this_property": ["HSE06 single point with band energies (16 atoms, 24 k-points, bands at 6 k-points): 24 s on 16 vCPUs (AMD EPYC).", "r²SCAN single point with independent-particle optics, 2 runs (16 atoms, 80 k-points): 24 s (1 k-point for the optics, 62 empty bands) and 5.5 min (81 empty bands) on 4 vCPUs (AMD EPYC).", "Together these used 30 vCPU-minutes."]}}